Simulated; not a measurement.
{"formula": "Y2Sn", "space_group": "Pnma", "property": "magnetic ground state among collinear orders", "method": {"name": "r²SCAN", "program": "dft", "known_error": "On metals with no moment on V to Ni or in an f shell in our tests, it told rightly whether a magnet has a net moment or is an antiferromagnet in 4 of 7, gave moments to 7 of 18 that have no magnetic order, and made weak magnets' moments several times too large. Its competing phases and elements may have used any of our builds. Put on one zero, their energies agreed within 0.13 meV per atom in nine of ten, but about one magnetic run in fifty ended in another state."}, "notes": ["The values leave out spin–orbit coupling."], "values": {"magnetic_order": "none", "kind_of_order_is_decided_in_this_method": true, "net_moment_μB_per_formula_unit": 0.0}, "structure": {"cell": {"a": 6.841, "b": 4.822, "c": 10.302}, "sites": [["Y", "4c", 0.0708, 0.25, 0.2073], ["Y", "4c", 0.1646, 0.25, 0.5472], ["Sn", "4c", 0.2026, 0.25, 0.868]], "relaxed_in": "r²SCAN", "starting_structure": "a calculated one from the Open Quantum Materials Database"}, "ground_state": {"method": "r²SCAN", "program": "dft", "energy_above_hull_meV_per_atom": 70}, "notes_on_the_results": {"notes": ["No lower state came from starting with parallel or opposed spins."]}}